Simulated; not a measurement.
{"formula": "Sr4N2HBr", "space_group": "R-3m", "property": "band gap", "method": {"name": "HSE06, without phonons or spin–orbit coupling, but for the values that name the coupling", "program": "dft", "known_error": "In our tests on 150 semiconductors to which it gave 1 to 4 eV, HSE06 missed the measured gap by 0.3 eV on average, and was up to about 1 eV too narrow in ionic ones."}, "notes": ["Coordinates of k are in the reciprocal axes of the conventional cell."], "structure": {"cell": {"a": 3.873, "c": 40.898}, "sites": [["Sr", "6c", 0, 0, 0.1091], ["Sr", "6c", 0, 0, 0.3768], ["N", "6c", 0, 0, 0.257], ["H", "3a", 0, 0, 0], ["Br", "3b", 0, 0, 0.5]], "relaxed_in": "r²SCAN", "starting_structure": "a calculated one, made by putting other elements into a structure from the Materials Project or the Crystallography Open Database and relaxing it with the learned potential PET-OMat"}, "values": {"band_gap_eV": 2.9, "gap_type": "direct", "valence_top_at": "zone-boundary point k = (0.5, 0, 0.5)", "conduction_bottom_at": "zone-boundary point k = (0.5, 0, 0.5)", "least_direct_gap_eV": 2.9, "band_gap_with_spin_orbit_eV": 2.89}, "ground_state": {"method": "r²SCAN", "program": "dft", "energy_above_hull_meV_per_atom": 4, "band_gap_eV": 2.27, "magnetic_order": "none"}, "notes_on_the_results": {"notes": ["The gap with spin–orbit coupling is HSE06's, less the 0.01 eV that the coupling takes from the gap in r²SCAN on this structure."]}, "run_times": {"this_property": ["HSE06 single point with band energies (8 atoms, 64 k-points, bands at 3 k-points): 7 s on 16 vCPUs (AMD EPYC).", "r²SCAN+SOC single point with band energies (8 atoms, 64 k-points, with a search for the band edges over many further k-points): 4 s on 16 vCPUs (AMD EPYC).", "Together these used 2.9 vCPU-minutes.", "Of these, the runs added for a study of the band edges with spin–orbit coupling (methods run: r²SCAN+SOC) used 64 vCPU-seconds.", "A calculation may also rest on runs that weren't added for it."]}}